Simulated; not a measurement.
{"formula": "CaYPd2In4", "space_group": "Amm2", "property": "orbital make-up of the electronic states", "method": {"name": "r²SCAN, with Löwdin's projections of the states", "program": "our DFT code", "known_error": "In our tests on 61 crystals, our DFT code and VASP agreed within 0.05 eV on a centre and 1 point on a share nine times in ten, but another choice of orbitals often changes a share by 10 to 60% of itself, and typically moves a centre by 0.1 eV, or by 0.3 for an early metal's d and 0.7 for a metal's p."}, "notes": ["Our DFT code projects the states on free atoms' orbitals, made orthogonal by Löwdin's method, and our own script averages over energy, so counts and shares are approximate.", "A shell's centre is the mean energy of the middle 80% of its filled states, over all its element's atoms, and its marks are the means around their 10% and 90% points. Its count includes its share of the bonds, so a formally empty shell has one too.", "Energies are from the Fermi level, and states are counted down to −12 eV, or −17 for Y 4d, In 5s and In 5p. A shell may have gaps between its marks, so its centre is a mean and needn't be a level. Weight in a distant band can pull a mark far out, and the centre too.", "Densities of states are of both spins, and are converged to about 5%, except beside narrow peaks and in dips. Those at the Fermi level are averaged over about 0.1 eV, so beside a steep edge they take in its tail.", "The rest of the states lies in shells that aren't named, such as most elements' outer s, or in no orbital, as between the atoms. Most metals' empty p shells aren't projected on, so their neighbours' counts and shares take in part of that weight.", "The empty d shell of Ca is projected on for the shares, and not for the counts.", "The d shells of Ca and Y are wide enough to take in part of the neighbours' states, so their weight in the filled states and at the Fermi level can be too high.", "These states are calculated without spin–orbit coupling, which would split In 5p."], "structure": {"cell": {"a": 7.611, "b": 4.473, "c": 10.506}, "sites": [["Ca", "2a", 0, 0, 0], ["Y", "2b", 0.5, 0, 0.1405], ["Pd", "2a", 0, 0, 0.2821], ["Pd", "2b", 0.5, 0, 0.8577], ["In", "4c", 0.1995, 0, 0.7112], ["In", "4c", 0.3014, 0, 0.4288]], "relaxed_in": "r²SCAN", "starting_structure": "a calculated one from the Open Quantum Materials Database"}, "values": {"filled_shells": {"Y 4d": {"electrons_per_atom": 2.0, "centre_eV": -2.32, "lower_mark_eV": -6.1, "upper_mark_eV": -0.3}, "Pd 4d": {"electrons_per_atom": 9.3, "centre_eV": -3.33, "lower_mark_eV": -4.4, "upper_mark_eV": -2.2}, "In 5s": {"electrons_per_atom": 1.1, "centre_eV": -5.89, "lower_mark_eV": -8.1, "upper_mark_eV": -1.7}, "In 5p": {"electrons_per_atom": 2.3, "centre_eV": -2.71, "lower_mark_eV": -6.4, "upper_mark_eV": -0.5}}, "states_at_the_fermi_level_per_eV_per_atom": 0.43, "mean_states_per_eV_per_atom_in_ranges_from_the_fermi_level": {"−1.5 to 0 eV": 0.48, "−0.3 to 0 eV": 0.46, "0 to 0.3 eV": 0.41, "0 to 1.5 eV": 0.38}, "shares_at_the_fermi_level_percent": {"In 5p": 46, "Y 4d": 22, "Ca 3d": 9, "Pd 4d": 8, "In 5s": 6, "the rest": 8}, "states_at_the_fermi_level_per_eV_per_atom_of_its_element": {"Ca 3d": 0.32, "Y 4d": 0.77, "Pd 4d": 0.15, "In 5s": 0.055, "In 5p": 0.4}}, "ground_state": {"method": "r²SCAN", "program": "our DFT code", "energy_above_hull_meV_per_atom": 12, "magnetic_order": "none"}, "notes_on_the_results": {"notes": ["Within 1.5 eV of the Fermi level the density of states, per eV and atom and averaged over about 0.1 eV, is highest (0.56) at −1.15 eV. Within 1.5 eV of the Fermi level it is lowest (0.27) at +0.70 eV."]}, "run_times": {"this_property": ["Our DFT code, r²SCAN single point with density of states, 2 runs (8 atoms, 405 k-points, 2,304-point k-mesh for the density of states): 49 to 53 s each on 16 vCPUs (AMD EPYC).", "Of these, the runs added for the analysis of the shells (methods run: r²SCAN) used 14 vCPU-minutes.", "Of these, the runs added for the analysis of the Fermi level (methods run: r²SCAN) used 13 vCPU-minutes.", "A calculation may also rest on runs that weren't added for it."]}}